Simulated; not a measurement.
{"material": "amorphous Sc₀.₈Si₀.₂O₁.₆ on 4H-SiC", "family": "amorphous insulators on GaN and silicon carbide", "design": {"channel": "4H-SiC", "host": "Sc", "guest": "Si", "share": 0.2, "nitrogen": 0}, "what": "one periodic stack of amorphous Sc₀.₈Si₀.₂O₁.₆ and 4H-SiC(0001), with two interfaces", "formula": "Sc32C120H24O76Si128", "method": "Quenched from the melt with the learned potential PET-MAD, and partly relaxed in r²SCAN with the channel's inner planes held. The barriers use this stack's line-up, HSE06 edges for the channel, and dielectric-dependent PBE0 edges for the vibrating glass. The channel is two mirrored halves, whose backs are capped with hydrogen and face each other across a gap.", "check_against_measurements": {"summary": "Barriers for holes were compared with 18 photoemission values from three groups, mostly of simple oxides on GaN. A change of insulator within one group's values was 0.63 eV off, against 1.03 eV for predicting no change, but among the metal oxides alone it was hardly better than predicting no change. Barriers for electrons failed the same check (1.6 eV off, no better than no change), and oxynitrides, the interface's own dipole and the other properties are unchecked.", "properties": {"barrier for holes": {"bar": "missed, with an error in a change of 0.63 eV, where 0.5 was allowed and predicting no change gives 1.03", "least_change_taken_as_resolved": "0.65 eV"}}, "failed": {"barrier for electrons": "an error in a change of 1.63 eV, against a bar of 0.50 and 1.60 for predicting no change"}}, "known_limit": "Against 12 measured cases on GaN and SiC, ten of this method's conduction edges were within about 0.8 eV, as often high as low. MgO's was about 3 eV too low, and that of an oxide of Al and Ti 1.5 eV too high. So a change in the barrier for electrons between insulators was no better than predicting none.", "caveats": ["By our own rule, a cell is partly crystallised if its cations' strongest Bragg peak is over half a perfect crystal's. Glassy ones have 0.15 to 0.4 of it, and some lie between.", "The hybrid's gaps of these glasses can miss those of real films by about 2 eV either way. Silica's is 9.9 eV against a measured 8.9 (Afanas'ev and Stesmans, 2000), and MgO's barriers on GaN are 2.3 eV for holes and 0.1 for electrons, against a measured 1.2 and 2.8 (Supardan and colleagues, 2019)."], "quench_ps": 13.8, "partly_crystallised": false, "strongest_bragg_peak_of_the_cations": 0.259, "barriers_ev": {"electrons": 1.124, "holes": 2.224}, "r2scan_gap_at_one_k_point_ev": 2.23, "largest_force_left_ev_angstrom": 0.06, "structure_from_learned_potential": {"lattice_angstrom": [[9.228, 5.328, 0.0], [-9.228, 5.328, 0.0], [0.0, 0.0, 45.775]], "sites_fractional": [["Si", 0.0031, 0.5047, 0.599], ["Si", 0.1659, 0.8372, 0.5976], ["Si", 0.9987, 0.0017, 0.5973], ["Si", 0.166, 0.337, 0.599], ["Si", 0.3365, 0.6699, 0.5997], ["Si", 0.3339, 0.1699, 0.5994], ["Si", 0.4969, 0.5003, 0.5986], ["Si", 0.6671, 0.8376, 0.5988], ["Si", 0.4995, 0.0032, 0.6002], ["Si", 0.6657, 0.338, 0.599], ["Si", 0.8341, 0.6712, 0.5976], ["Si", 0.8341, 0.1724, 0.5984], ["C", 0.1688, 0.6707, 0.5855], ["C", 0.3331, 0.0032, 0.5854], ["C", 0.1663, 0.1692, 0.5858], ["C", 0.3322, 0.5016, 0.585], ["C", 0.5005, 0.8371, 0.5855], ["C", 0.4993, 0.335, 0.5848], ["C", 0.6659, 0.6682, 0.5855], ["C", 0.8341, 0.0045, 0.585], ["C", 0.6664, 0.1706, 0.5856], ["C", 0.8346, 0.5038, 0.5856], ["C", 0.9988, 0.836, 0.5838], ["C", 0.0012, 0.3377, 0.5848], ["Si", 0.1673, 0.6672, 0.5439], ["Si", 0.3336, 0.0007, 0.5439], ["Si", 0.1668, 0.1673, 0.5439], ["Si", 0.333, 0.5002, 0.5438], ["Si", 0.4998, 0.834, 0.5441], ["Si", 0.4998, 0.3333, 0.5437], ["Si", 0.6662, 0.6667, 0.5438], ["Si", 0.8333, 0.0009, 0.5436], ["Si", 0.6663, 0.1672, 0.544], ["Si", 0.8335, 0.5004, 0.5438], ["Si", 0.9996, 0.8337, 0.5429], ["Si", 0.0004, 0.3343, 0.5437], ["C", 0.1667, 0.5, 0.53], ["C", 0.3333, 0.8333, 0.53], ["C", 0.1667, 1.0, 0.53], ["C", 0.3333, 0.3333, 0.53], ["C", 0.5, 0.6667, 0.53], ["C", 0.5, 0.1667, 0.53], ["C", 0.6667, 0.5, 0.53], ["C", 0.8333, 0.8333, 0.53], ["C", 0.6667, 1.0, 0.53], ["C", 0.8333, 0.3333, 0.53], ["C", 0.0, 0.6667, 0.53], ["C", 0.0, 0.1667, 0.53], ["Si", 0.1667, 0.5, 0.4887], ["Si", 0.3333, 0.8333, 0.4887], ["Si", 0.1667, 1.0, 0.4887], ["Si", 0.3333, 0.3333, 0.4887], ["Si", 0.5, 0.6667, 0.4887], ["Si", 0.5, 0.1667, 0.4887], ["Si", 0.6667, 0.5, 0.4887], ["Si", 0.8333, 0.8333, 0.4887], ["Si", 0.6667, 1.0, 0.4887], ["Si", 0.8333, 0.3333, 0.4887], ["Si", 0.0, 0.6667, 0.4887], ["Si", 0.0, 0.1667, 0.4887], ["C", 0.1667, 0.6667, 0.4749], ["C", 0.3333, 0.0, 0.4749], ["C", 0.1667, 0.1667, 0.4749], ["C", 0.3333, 0.5, 0.4749], ["C", 0.5, 0.8333, 0.4749], ["C", 0.5, 0.3333, 0.4749], ["C", 0.6667, 0.6667, 0.4749], ["C", 0.8333, 0.0, 0.4749], ["C", 0.6667, 0.1667, 0.4749], ["C", 0.8333, 0.5, 0.4749], ["C", 0.0, 0.8333, 0.4749], ["C", 0.0, 0.3333, 0.4749], ["Si", 0.1667, 0.6667, 0.4336], ["Si", 0.3333, 0.0, 0.4336], ["Si", 0.1667, 0.1667, 0.4336], ["Si", 0.3333, 0.5, 0.4336], ["Si", 0.5, 0.8333, 0.4336], ["Si", 0.5, 0.3333, 0.4336], ["Si", 0.6667, 0.6667, 0.4336], ["Si", 0.8333, 0.0, 0.4336], ["Si", 0.6667, 0.1667, 0.4336], ["Si", 0.8333, 0.5, 0.4336], ["Si", 0.0, 0.8333, 0.4336], ["Si", 0.0, 0.3333, 0.4336], ["C", 1.0, 0.5, 0.42], ["C", 0.1667, 0.8333, 0.42], ["C", 0.0, 0.0, 0.42], ["C", 0.1667, 0.3333, 0.42], ["C", 0.3333, 0.6667, 0.42], ["C", 0.3333, 0.1667, 0.42], ["C", 0.5, 0.5, 0.42], ["C", 0.6667, 0.8333, 0.42], ["C", 0.5, 1.0, 0.42], ["C", 0.6667, 0.3333, 0.42], ["C", 0.8333, 0.6667, 0.42], ["C", 0.8333, 0.1667, 0.42], ["Si", 1.0, 0.5, 0.3786], ["Si", 0.1667, 0.8333, 0.3786], ["Si", 0.0, 0.0, 0.3786], ["Si", 0.1667, 0.3333, 0.3786], ["Si", 0.3333, 0.6667, 0.3786], ["Si", 0.3333, 0.1667, 0.3786], ["Si", 0.5, 0.5, 0.3786], ["Si", 0.6667, 0.8333, 0.3786], ["Si", 0.5, 1.0, 0.3786], ["Si", 0.6667, 0.3333, 0.3786], ["Si", 0.8333, 0.6667, 0.3786], ["Si", 0.8333, 0.1667, 0.3786], ["C", 0.1667, 0.6667, 0.3649], ["C", 0.3333, 0.0, 0.3649], ["C", 0.1667, 0.1667, 0.3649], ["C", 0.3333, 0.5, 0.3649], ["C", 0.5, 0.8333, 0.3649], ["C", 0.5, 0.3333, 0.3649], ["C", 0.6667, 0.6667, 0.3649], ["C", 0.8333, 0.0, 0.3649], ["C", 0.6667, 0.1667, 0.3649], ["C", 0.8333, 0.5, 0.3649], ["C", 0.0, 0.8333, 0.3649], ["C", 0.0, 0.3333, 0.3649], ["H", 0.1667, 0.6667, 0.3415], ["H", 0.3333, 0.0, 0.3415], ["H", 0.1667, 0.1667, 0.3415], ["H", 0.3333, 0.5, 0.3415], ["H", 0.5, 0.8333, 0.3415], ["H", 0.5, 0.3333, 0.3415], ["H", 0.6667, 0.6667, 0.3415], ["H", 0.8333, 0.0, 0.3415], ["H", 0.6667, 0.1667, 0.3415], ["H", 0.8333, 0.5, 0.3415], ["H", 0.0, 0.8333, 0.3415], ["H", 0.0, 0.3333, 0.3415], ["Si", 0.0012, 0.501, 0.9986], ["Si", 0.1652, 0.8327, 0.0001], ["Si", 0.9968, 0.0001, 0.9993], ["Si", 0.1638, 0.3324, 0.9991], ["Si", 0.3314, 0.6666, 0.9996], ["Si", 0.3306, 0.1598, 0.999], ["Si", 0.4974, 0.4947, 0.9976], ["Si", 0.6631, 0.8315, 0.9998], ["Si", 0.502, 0.0006, 0.9996], ["Si", 0.6683, 0.3311, 0.9995], ["Si", 0.8337, 0.6684, 0.9996], ["Si", 0.8273, 0.1648, 0.0002], ["C", 0.1655, 0.6655, 0.0139], ["C", 0.3342, 0.9978, 0.0135], ["C", 0.1661, 0.1659, 0.0126], ["C", 0.3328, 0.4985, 0.0125], ["C", 0.4985, 0.8331, 0.0134], ["C", 0.4989, 0.3301, 0.0121], ["C", 0.6632, 0.6634, 0.0126], ["C", 0.8299, 0.9989, 0.0135], ["C", 0.6646, 0.1658, 0.0146], ["C", 0.8333, 0.5001, 0.0126], ["C", 0.9988, 0.8347, 0.0139], ["C", 0.9969, 0.332, 0.013], ["Si", 0.1663, 0.6662, 0.0548], ["Si", 0.3337, 0.9997, 0.0548], ["Si", 0.1666, 0.1665, 0.0544], ["Si", 0.3335, 0.4997, 0.0543], ["Si", 0.4997, 0.8335, 0.0548], ["Si", 0.4997, 0.3329, 0.0543], ["Si", 0.6657, 0.6658, 0.0544], ["Si", 0.8328, 0.9998, 0.0548], ["Si", 0.6662, 0.1665, 0.0553], ["Si", 0.8336, 0.5001, 0.0545], ["Si", 0.9997, 0.8337, 0.0549], ["Si", 0.9995, 0.3333, 0.0546], ["C", 0.1667, 0.5, 0.0686], ["C", 0.3333, 0.8333, 0.0686], ["C", 0.1667, 1.0, 0.0686], ["C", 0.3333, 0.3333, 0.0686], ["C", 0.5, 0.6667, 0.0686], ["C", 0.5, 0.1667, 0.0686], ["C", 0.6667, 0.5, 0.0686], ["C", 0.8333, 0.8333, 0.0686], ["C", 0.6667, 1.0, 0.0686], ["C", 0.8333, 0.3333, 0.0686], ["C", 0.0, 0.6667, 0.0686], ["C", 0.0, 0.1667, 0.0686], ["Si", 0.1667, 0.5, 0.11], ["Si", 0.3333, 0.8333, 0.11], ["Si", 0.1667, 1.0, 0.11], ["Si", 0.3333, 0.3333, 0.11], ["Si", 0.5, 0.6667, 0.11], ["Si", 0.5, 0.1667, 0.11], ["Si", 0.6667, 0.5, 0.11], ["Si", 0.8333, 0.8333, 0.11], ["Si", 0.6667, 1.0, 0.11], ["Si", 0.8333, 0.3333, 0.11], ["Si", 0.0, 0.6667, 0.11], ["Si", 0.0, 0.1667, 0.11], ["C", 0.1667, 0.6667, 0.1238], ["C", 0.3333, 0.0, 0.1238], ["C", 0.1667, 0.1667, 0.1238], ["C", 0.3333, 0.5, 0.1238], ["C", 0.5, 0.8333, 0.1238], ["C", 0.5, 0.3333, 0.1238], ["C", 0.6667, 0.6667, 0.1238], ["C", 0.8333, 0.0, 0.1238], ["C", 0.6667, 0.1667, 0.1238], ["C", 0.8333, 0.5, 0.1238], ["C", 0.0, 0.8333, 0.1238], ["C", 0.0, 0.3333, 0.1238], ["Si", 0.1667, 0.6667, 0.165], ["Si", 0.3333, 0.0, 0.165], ["Si", 0.1667, 0.1667, 0.165], ["Si", 0.3333, 0.5, 0.165], ["Si", 0.5, 0.8333, 0.165], ["Si", 0.5, 0.3333, 0.165], ["Si", 0.6667, 0.6667, 0.165], ["Si", 0.8333, 0.0, 0.165], ["Si", 0.6667, 0.1667, 0.165], ["Si", 0.8333, 0.5, 0.165], ["Si", 0.0, 0.8333, 0.165], ["Si", 0.0, 0.3333, 0.165], ["C", 1.0, 0.5, 0.1786], ["C", 0.1667, 0.8333, 0.1786], ["C", 0.0, 0.0, 0.1786], ["C", 0.1667, 0.3333, 0.1786], ["C", 0.3333, 0.6667, 0.1786], ["C", 0.3333, 0.1667, 0.1786], ["C", 0.5, 0.5, 0.1786], ["C", 0.6667, 0.8333, 0.1786], ["C", 0.5, 1.0, 0.1786], ["C", 0.6667, 0.3333, 0.1786], ["C", 0.8333, 0.6667, 0.1786], ["C", 0.8333, 0.1667, 0.1786], ["Si", 1.0, 0.5, 0.22], ["Si", 0.1667, 0.8333, 0.22], ["Si", 0.0, 0.0, 0.22], ["Si", 0.1667, 0.3333, 0.22], ["Si", 0.3333, 0.6667, 0.22], ["Si", 0.3333, 0.1667, 0.22], ["Si", 0.5, 0.5, 0.22], ["Si", 0.6667, 0.8333, 0.22], ["Si", 0.5, 1.0, 0.22], ["Si", 0.6667, 0.3333, 0.22], ["Si", 0.8333, 0.6667, 0.22], ["Si", 0.8333, 0.1667, 0.22], ["C", 0.1667, 0.6667, 0.2338], ["C", 0.3333, 0.0, 0.2338], ["C", 0.1667, 0.1667, 0.2338], ["C", 0.3333, 0.5, 0.2338], ["C", 0.5, 0.8333, 0.2338], ["C", 0.5, 0.3333, 0.2338], ["C", 0.6667, 0.6667, 0.2338], ["C", 0.8333, 0.0, 0.2338], ["C", 0.6667, 0.1667, 0.2338], ["C", 0.8333, 0.5, 0.2338], ["C", 0.0, 0.8333, 0.2338], ["C", 0.0, 0.3333, 0.2338], ["H", 0.1667, 0.6667, 0.2572], ["H", 0.3333, 0.0, 0.2572], ["H", 0.1667, 0.1667, 0.2572], ["H", 0.3333, 0.5, 0.2572], ["H", 0.5, 0.8333, 0.2572], ["H", 0.5, 0.3333, 0.2572], ["H", 0.6667, 0.6667, 0.2572], ["H", 0.8333, 0.0, 0.2572], ["H", 0.6667, 0.1667, 0.2572], ["H", 0.8333, 0.5, 0.2572], ["H", 0.0, 0.8333, 0.2572], ["H", 0.0, 0.3333, 0.2572], ["O", 0.5389, 0.645, 0.8468], ["O", 0.1402, 0.8407, 0.6332], ["O", 0.0067, 0.8263, 0.7404], ["Sc", 0.1809, 0.8609, 0.7713], ["Sc", 0.7119, 0.9918, 0.8914], ["Sc", 0.6686, 0.3158, 0.8886], ["O", 0.7957, 0.9831, 0.7917], ["O", 0.4064, 0.3782, 0.7512], ["Sc", 0.1838, 0.5327, 0.6628], ["O", 0.2903, 0.0641, 0.7564], ["O", 0.8735, 0.5341, 0.801], ["O", 0.4897, 0.8926, 0.9015], ["Sc", 0.1443, 0.0307, 0.7202], ["Sc", 0.7158, 0.8289, 0.8232], ["O", 0.0744, 0.1423, 0.7446], ["O", 0.3342, 0.6702, 0.9641], ["O", 0.0043, 0.8394, 0.6829], ["Sc", 0.9889, 0.1218, 0.784], ["O", 0.1209, 0.8294, 0.8603], ["O", 0.8426, 0.6797, 0.9639], ["O", 0.3248, 0.1379, 0.9637], ["O", 0.0464, 0.3396, 0.9106], ["O", 0.603, 0.6663, 0.687], ["O", 0.3859, 0.5486, 0.9179], ["Sc", 0.9577, 0.1357, 0.6645], ["O", 0.0064, 0.5024, 0.6351], ["O", 0.913, 0.7505, 0.9093], ["Sc", 0.9805, 0.1841, 0.9368], ["Sc", 0.8347, 0.348, 0.6608], ["Sc", 0.8509, 0.6752, 0.7708], ["O", 0.6689, 0.3512, 0.6353], ["O", 0.9941, 0.983, 0.6347], ["O", 0.882, 0.243, 0.7396], ["Si", 0.4508, 0.4443, 0.9267], ["O", 0.1519, 0.3335, 0.9635], ["O", 0.8063, 0.1625, 0.964], ["Sc", 0.6872, 0.643, 0.8788], ["Sc", 0.6074, 0.8436, 0.673], ["Sc", 0.3117, 0.3222, 0.6642], ["O", 0.7601, 0.0077, 0.8509], ["O", 0.6748, 0.3127, 0.9637], ["O", 0.6581, 0.8271, 0.9637], ["Sc", 0.6859, 0.3801, 0.8217], ["Si", 0.4201, 0.6906, 0.8337], ["Sc", 0.2817, 0.8162, 0.8845], ["O", 0.6649, 0.783, 0.9071], ["O", 0.7599, 0.5096, 0.8594], ["O", 0.0124, 0.8259, 0.7978], ["O", 0.5893, 0.4685, 0.9064], ["O", 0.1633, 0.669, 0.913], ["O", 0.9157, 0.0158, 0.9077], ["O", 0.4909, 0.4909, 0.6342], ["O", 0.135, 0.1677, 0.6882], ["Si", 0.0017, 0.8396, 0.6482], ["Si", 0.3192, 0.8582, 0.7011], ["O", 0.2386, 0.7214, 0.7844], ["O", 0.2857, 0.4653, 0.6942], ["Sc", 0.7329, 0.1144, 0.818], ["O", 0.6756, 0.8448, 0.6338], ["O", 0.9964, 0.3362, 0.6832], ["O", 0.4862, 0.8935, 0.7017], ["O", 0.4932, 0.3605, 0.6846], ["Si", 0.3424, 0.1368, 0.9286], ["Si", 0.6464, 0.1663, 0.9454], ["O", 0.511, 0.1765, 0.9214], ["Sc", 0.9071, 0.3795, 0.7745], ["Si", 0.7392, 0.4545, 0.7241], ["Sc", 0.7026, 0.1145, 0.7168], ["Sc", 0.6489, 0.5346, 0.6637], ["O", 0.3388, 0.1798, 0.6354], ["O", 0.1371, 0.4623, 0.759], ["O", 0.8541, 0.8029, 0.8527], ["O", 0.2258, 0.8028, 0.7311], ["Sc", 0.8258, 0.8355, 0.9385], ["Si", 0.2781, 0.6019, 0.7743], ["O", 0.8449, 0.1854, 0.6342], ["O", 0.7341, 0.1825, 0.914], ["O", 0.7861, 0.0151, 0.6903], ["O", 0.1978, 0.7102, 0.6829], ["Sc", 0.0205, 0.6859, 0.9397], ["O", 0.8077, 0.5027, 0.6903], ["O", 0.5287, 0.8389, 0.8165], ["O", 0.4951, 0.0129, 0.6354], ["O", 0.1592, 0.8327, 0.965], ["O", 0.6352, 0.2866, 0.7328], ["O", 0.3203, 0.0084, 0.6919], ["O", 0.5261, 0.0158, 0.9631], ["O", 0.3285, 0.2775, 0.9189], ["Sc", 0.4749, 0.2447, 0.7637], ["O", 0.691, 0.6692, 0.7936], ["O", 0.6589, 0.2234, 0.8511], ["O", 0.9816, 0.0049, 0.9637], ["O", 0.3365, 0.6613, 0.6351], ["O", 0.8513, 0.6925, 0.635], ["Sc", 0.4877, 0.5178, 0.7873], ["O", 0.4968, 0.4804, 0.9615], ["Sc", 0.9553, 0.7028, 0.8353], ["Sc", 0.491, 0.7619, 0.9326], ["Sc", 0.0323, 0.9228, 0.8859], ["O", 0.0122, 0.5133, 0.9627], ["O", 0.6804, 0.5595, 0.7361], ["Sc", 0.481, 0.1503, 0.6634], ["O", 0.3054, 0.6941, 0.855], ["O", 0.2299, 0.0005, 0.9087], ["O", 0.5064, 0.3518, 0.8021], ["O", 0.1642, 0.3357, 0.6354], ["O", 0.3325, 0.5599, 0.8065], ["O", 0.6918, 0.2428, 0.7902], ["O", 0.8982, 0.5289, 0.7418], ["Sc", 0.0906, 0.3162, 0.723], ["Sc", 0.4694, 0.5341, 0.7203], ["O", 0.6687, 0.1944, 0.6823], ["Sc", 0.0221, 0.6935, 0.7104], ["Sc", 0.1744, 0.5019, 0.9333], ["O", 0.42, 0.6323, 0.7545], ["O", 0.9473, 0.26, 0.8036]]}, "structure_after_r2scan": {"lattice_angstrom": [[9.228, 5.328, 0.0], [-9.228, 5.328, 0.0], [0.0, 0.0, 45.775]], "sites_fractional": [["Si", 0.0038, 0.5033, 0.5993], ["Si", 0.1665, 0.8357, 0.5978], ["Si", 0.9995, 0.0003, 0.5973], ["Si", 0.1668, 0.3357, 0.5992], ["Si", 0.3375, 0.6687, 0.5998], ["Si", 0.3348, 0.1686, 0.5995], ["Si", 0.4979, 0.4991, 0.5986], ["Si", 0.6682, 0.8361, 0.5986], ["Si", 0.5004, 0.0015, 0.6003], ["Si", 0.6663, 0.3361, 0.599], ["Si", 0.8348, 0.6701, 0.5975], ["Si", 0.8349, 0.1707, 0.5987], ["C", 0.1695, 0.6696, 0.5858], ["C", 0.3339, 0.0018, 0.5856], ["C", 0.1671, 0.1681, 0.5859], ["C", 0.3331, 0.5007, 0.5851], ["C", 0.5013, 0.8358, 0.5856], ["C", 0.5002, 0.3339, 0.5849], ["C", 0.6666, 0.6669, 0.5853], ["C", 0.8351, 0.0035, 0.585], ["C", 0.6671, 0.1691, 0.5857], ["C", 0.8354, 0.5026, 0.5858], ["C", 0.9998, 0.835, 0.5838], ["C", 0.0017, 0.3364, 0.585], ["Si", 0.1674, 0.667, 0.5441], ["Si", 0.3338, 0.0004, 0.544], ["Si", 0.1668, 0.1671, 0.5439], ["Si", 0.3331, 0.5, 0.5439], ["Si", 0.4999, 0.8337, 0.5442], ["Si", 0.4999, 0.333, 0.5438], ["Si", 0.6663, 0.6663, 0.5438], ["Si", 0.8336, 0.0008, 0.5436], ["Si", 0.6665, 0.1669, 0.5441], ["Si", 0.8336, 0.5001, 0.5439], ["Si", 0.9997, 0.8335, 0.543], ["Si", 0.0005, 0.334, 0.5438], ["C", 0.1667, 0.5, 0.53], ["C", 0.3333, 0.8333, 0.53], ["C", 0.1667, 1.0, 0.53], ["C", 0.3333, 0.3333, 0.53], ["C", 0.5, 0.6667, 0.53], ["C", 0.5, 0.1667, 0.53], ["C", 0.6667, 0.5, 0.53], ["C", 0.8333, 0.8333, 0.53], ["C", 0.6667, 1.0, 0.53], ["C", 0.8333, 0.3333, 0.53], ["C", 0.0, 0.6667, 0.53], ["C", 0.0, 0.1667, 0.53], ["Si", 0.1667, 0.5, 0.4887], ["Si", 0.3333, 0.8333, 0.4887], ["Si", 0.1667, 1.0, 0.4887], ["Si", 0.3333, 0.3333, 0.4887], ["Si", 0.5, 0.6667, 0.4887], ["Si", 0.5, 0.1667, 0.4887], ["Si", 0.6667, 0.5, 0.4887], ["Si", 0.8333, 0.8333, 0.4887], ["Si", 0.6667, 1.0, 0.4887], ["Si", 0.8333, 0.3333, 0.4887], ["Si", 0.0, 0.6667, 0.4887], ["Si", 0.0, 0.1667, 0.4887], ["C", 0.1667, 0.6667, 0.4749], ["C", 0.3333, 0.0, 0.4749], ["C", 0.1667, 0.1667, 0.4749], ["C", 0.3333, 0.5, 0.4749], ["C", 0.5, 0.8333, 0.4749], ["C", 0.5, 0.3333, 0.4749], ["C", 0.6667, 0.6667, 0.4749], ["C", 0.8333, 0.0, 0.4749], ["C", 0.6667, 0.1667, 0.4749], ["C", 0.8333, 0.5, 0.4749], ["C", 0.0, 0.8333, 0.4749], ["C", 0.0, 0.3333, 0.4749], ["Si", 0.1667, 0.6667, 0.4336], ["Si", 0.3333, 0.0, 0.4336], ["Si", 0.1667, 0.1667, 0.4336], ["Si", 0.3333, 0.5, 0.4336], ["Si", 0.5, 0.8333, 0.4336], ["Si", 0.5, 0.3333, 0.4336], ["Si", 0.6667, 0.6667, 0.4336], ["Si", 0.8333, 0.0, 0.4336], ["Si", 0.6667, 0.1667, 0.4336], ["Si", 0.8333, 0.5, 0.4336], ["Si", 0.0, 0.8333, 0.4336], ["Si", 0.0, 0.3333, 0.4336], ["C", 1.0, 0.5, 0.42], ["C", 0.1667, 0.8333, 0.42], ["C", 0.0, 0.0, 0.42], ["C", 0.1667, 0.3333, 0.42], ["C", 0.3333, 0.6667, 0.42], ["C", 0.3333, 0.1667, 0.42], ["C", 0.5, 0.5, 0.42], ["C", 0.6667, 0.8333, 0.42], ["C", 0.5, 1.0, 0.42], ["C", 0.6667, 0.3333, 0.42], ["C", 0.8333, 0.6667, 0.42], ["C", 0.8333, 0.1667, 0.42], ["Si", 1.0, 0.5, 0.3786], ["Si", 0.1667, 0.8333, 0.3786], ["Si", 0.0, 0.0, 0.3786], ["Si", 0.1667, 0.3333, 0.3786], ["Si", 0.3333, 0.6667, 0.3786], ["Si", 0.3333, 0.1667, 0.3786], ["Si", 0.5, 0.5, 0.3786], ["Si", 0.6667, 0.8333, 0.3786], ["Si", 0.5, 1.0, 0.3786], ["Si", 0.6667, 0.3333, 0.3786], ["Si", 0.8333, 0.6667, 0.3786], ["Si", 0.8333, 0.1667, 0.3786], ["C", 0.1667, 0.6667, 0.3649], ["C", 0.3333, 0.0, 0.3649], ["C", 0.1667, 0.1667, 0.3649], ["C", 0.3333, 0.5, 0.3649], ["C", 0.5, 0.8333, 0.3649], ["C", 0.5, 0.3333, 0.3649], ["C", 0.6667, 0.6667, 0.3649], ["C", 0.8333, 0.0, 0.3649], ["C", 0.6667, 0.1667, 0.3649], ["C", 0.8333, 0.5, 0.3649], ["C", 0.0, 0.8333, 0.3649], ["C", 0.0, 0.3333, 0.3649], ["H", 0.1667, 0.6667, 0.3415], ["H", 0.3333, 0.0, 0.3415], ["H", 0.1667, 0.1667, 0.3415], ["H", 0.3333, 0.5, 0.3415], ["H", 0.5, 0.8333, 0.3415], ["H", 0.5, 0.3333, 0.3415], ["H", 0.6667, 0.6667, 0.3415], ["H", 0.8333, 0.0, 0.3415], ["H", 0.6667, 0.1667, 0.3415], ["H", 0.8333, 0.5, 0.3415], ["H", 0.0, 0.8333, 0.3415], ["H", 0.0, 0.3333, 0.3415], ["Si", 0.0014, 0.5001, 0.9991], ["Si", 0.1654, 0.8315, 0.0003], ["Si", 0.9974, 0.9989, 0.9998], ["Si", 0.1645, 0.3315, 0.9995], ["Si", 0.332, 0.6655, 0.0], ["Si", 0.3305, 0.1587, 0.9994], ["Si", 0.4976, 0.4935, 0.9981], ["Si", 0.6637, 0.8303, 0.0002], ["Si", 0.5021, 0.9993, 0.0003], ["Si", 0.6681, 0.3298, 0.9999], ["Si", 0.8341, 0.6669, 0.0], ["Si", 0.8281, 0.1639, 0.0007], ["C", 0.166, 0.6648, 0.014], ["C", 0.3342, 0.9968, 0.0136], ["C", 0.1666, 0.1651, 0.0129], ["C", 0.3333, 0.4976, 0.0127], ["C", 0.499, 0.832, 0.0136], ["C", 0.4989, 0.3289, 0.0122], ["C", 0.6636, 0.6622, 0.0127], ["C", 0.8304, 0.9981, 0.0137], ["C", 0.6651, 0.165, 0.0149], ["C", 0.8332, 0.4988, 0.0128], ["C", 0.9992, 0.8337, 0.0141], ["C", 0.9975, 0.3312, 0.0132], ["Si", 0.1664, 0.6661, 0.0549], ["Si", 0.3336, 0.9993, 0.0549], ["Si", 0.1667, 0.1663, 0.0545], ["Si", 0.3335, 0.4994, 0.0544], ["Si", 0.4997, 0.8332, 0.0549], ["Si", 0.4997, 0.3325, 0.0543], ["Si", 0.6658, 0.6655, 0.0545], ["Si", 0.8327, 0.9996, 0.0549], ["Si", 0.6663, 0.1663, 0.0554], ["Si", 0.8335, 0.4998, 0.0545], ["Si", 0.9998, 0.8336, 0.0549], ["Si", 0.9995, 0.3332, 0.0547], ["C", 0.1667, 0.5, 0.0686], ["C", 0.3333, 0.8333, 0.0686], ["C", 0.1667, 1.0, 0.0686], ["C", 0.3333, 0.3333, 0.0686], ["C", 0.5, 0.6667, 0.0686], ["C", 0.5, 0.1667, 0.0686], ["C", 0.6667, 0.5, 0.0686], ["C", 0.8333, 0.8333, 0.0686], ["C", 0.6667, 1.0, 0.0686], ["C", 0.8333, 0.3333, 0.0686], ["C", 0.0, 0.6667, 0.0686], ["C", 0.0, 0.1667, 0.0686], ["Si", 0.1667, 0.5, 0.11], ["Si", 0.3333, 0.8333, 0.11], ["Si", 0.1667, 1.0, 0.11], ["Si", 0.3333, 0.3333, 0.11], ["Si", 0.5, 0.6667, 0.11], ["Si", 0.5, 0.1667, 0.11], ["Si", 0.6667, 0.5, 0.11], ["Si", 0.8333, 0.8333, 0.11], ["Si", 0.6667, 1.0, 0.11], ["Si", 0.8333, 0.3333, 0.11], ["Si", 0.0, 0.6667, 0.11], ["Si", 0.0, 0.1667, 0.11], ["C", 0.1667, 0.6667, 0.1238], ["C", 0.3333, 0.0, 0.1238], ["C", 0.1667, 0.1667, 0.1238], ["C", 0.3333, 0.5, 0.1238], ["C", 0.5, 0.8333, 0.1238], ["C", 0.5, 0.3333, 0.1238], ["C", 0.6667, 0.6667, 0.1238], ["C", 0.8333, 0.0, 0.1238], ["C", 0.6667, 0.1667, 0.1238], ["C", 0.8333, 0.5, 0.1238], ["C", 0.0, 0.8333, 0.1238], ["C", 0.0, 0.3333, 0.1238], ["Si", 0.1667, 0.6667, 0.165], ["Si", 0.3333, 0.0, 0.165], ["Si", 0.1667, 0.1667, 0.165], ["Si", 0.3333, 0.5, 0.165], ["Si", 0.5, 0.8333, 0.165], ["Si", 0.5, 0.3333, 0.165], ["Si", 0.6667, 0.6667, 0.165], ["Si", 0.8333, 0.0, 0.165], ["Si", 0.6667, 0.1667, 0.165], ["Si", 0.8333, 0.5, 0.165], ["Si", 0.0, 0.8333, 0.165], ["Si", 0.0, 0.3333, 0.165], ["C", 1.0, 0.5, 0.1786], ["C", 0.1667, 0.8333, 0.1786], ["C", 0.0, 0.0, 0.1786], ["C", 0.1667, 0.3333, 0.1786], ["C", 0.3333, 0.6667, 0.1786], ["C", 0.3333, 0.1667, 0.1786], ["C", 0.5, 0.5, 0.1786], ["C", 0.6667, 0.8333, 0.1786], ["C", 0.5, 1.0, 0.1786], ["C", 0.6667, 0.3333, 0.1786], ["C", 0.8333, 0.6667, 0.1786], ["C", 0.8333, 0.1667, 0.1786], ["Si", 1.0, 0.5, 0.22], ["Si", 0.1667, 0.8333, 0.22], ["Si", 0.0, 0.0, 0.22], ["Si", 0.1667, 0.3333, 0.22], ["Si", 0.3333, 0.6667, 0.22], ["Si", 0.3333, 0.1667, 0.22], ["Si", 0.5, 0.5, 0.22], ["Si", 0.6667, 0.8333, 0.22], ["Si", 0.5, 1.0, 0.22], ["Si", 0.6667, 0.3333, 0.22], ["Si", 0.8333, 0.6667, 0.22], ["Si", 0.8333, 0.1667, 0.22], ["C", 0.1667, 0.6667, 0.2338], ["C", 0.3333, 0.0, 0.2338], ["C", 0.1667, 0.1667, 0.2338], ["C", 0.3333, 0.5, 0.2338], ["C", 0.5, 0.8333, 0.2338], ["C", 0.5, 0.3333, 0.2338], ["C", 0.6667, 0.6667, 0.2338], ["C", 0.8333, 0.0, 0.2338], ["C", 0.6667, 0.1667, 0.2338], ["C", 0.8333, 0.5, 0.2338], ["C", 0.0, 0.8333, 0.2338], ["C", 0.0, 0.3333, 0.2338], ["H", 0.1667, 0.6667, 0.2572], ["H", 0.3333, 0.0, 0.2572], ["H", 0.1667, 0.1667, 0.2572], ["H", 0.3333, 0.5, 0.2572], ["H", 0.5, 0.8333, 0.2572], ["H", 0.5, 0.3333, 0.2572], ["H", 0.6667, 0.6667, 0.2572], ["H", 0.8333, 0.0, 0.2572], ["H", 0.6667, 0.1667, 0.2572], ["H", 0.8333, 0.5, 0.2572], ["H", 0.0, 0.8333, 0.2572], ["H", 0.0, 0.3333, 0.2572], ["O", 0.5526, 0.6611, 0.8465], ["O", 0.141, 0.8381, 0.6334], ["O", 0.0192, 0.8313, 0.7415], ["Sc", 0.1869, 0.8539, 0.7722], ["Sc", 0.7127, 0.9892, 0.8924], ["Sc", 0.6639, 0.3085, 0.8908], ["O", 0.8146, 0.9989, 0.7939], ["O", 0.4315, 0.3829, 0.7511], ["Sc", 0.1856, 0.531, 0.6625], ["O", 0.2992, 0.0603, 0.7576], ["O", 0.8316, 0.5103, 0.7993], ["O", 0.4924, 0.8914, 0.9028], ["Sc", 0.1564, 0.0358, 0.7229], ["Sc", 0.7348, 0.8378, 0.823], ["O", 0.0924, 0.1501, 0.7451], ["O", 0.3352, 0.6678, 0.9645], ["O", 0.004, 0.8353, 0.6827], ["Sc", 0.972, 0.1701, 0.778], ["O", 0.1171, 0.8169, 0.8615], ["O", 0.8445, 0.6779, 0.9643], ["O", 0.3225, 0.134, 0.9641], ["O", 0.0465, 0.3374, 0.9114], ["O", 0.6039, 0.6649, 0.6862], ["O", 0.3862, 0.5462, 0.9182], ["Sc", 0.9624, 0.1338, 0.6644], ["O", 0.0079, 0.5001, 0.6354], ["O", 0.9109, 0.7455, 0.9094], ["Sc", 0.9856, 0.1816, 0.9373], ["Sc", 0.8354, 0.3441, 0.6609], ["Sc", 0.8542, 0.6779, 0.7708], ["O", 0.6689, 0.3455, 0.6354], ["O", 0.9957, 0.9815, 0.6348], ["O", 0.875, 0.2155, 0.7432], ["Si", 0.4504, 0.4418, 0.9273], ["O", 0.1529, 0.3323, 0.9639], ["O", 0.8081, 0.1607, 0.9642], ["Sc", 0.6899, 0.6435, 0.8796], ["Sc", 0.605, 0.8384, 0.6715], ["Sc", 0.316, 0.3214, 0.6639], ["O", 0.7593, 0.0054, 0.8519], ["O", 0.6756, 0.3104, 0.9641], ["O", 0.6601, 0.8255, 0.9641], ["Sc", 0.6635, 0.3649, 0.825], ["Si", 0.433, 0.7034, 0.8327], ["Sc", 0.2855, 0.8173, 0.8853], ["O", 0.666, 0.7794, 0.9077], ["O", 0.7593, 0.502, 0.8605], ["O", 0.0167, 0.7972, 0.7991], ["O", 0.5889, 0.4663, 0.9069], ["O", 0.1673, 0.6685, 0.9134], ["O", 0.9166, 0.0115, 0.9081], ["O", 0.4926, 0.489, 0.6343], ["O", 0.1394, 0.1687, 0.6886], ["Si", 0.0023, 0.837, 0.6481], ["Si", 0.3278, 0.8596, 0.7013], ["O", 0.2222, 0.6953, 0.7827], ["O", 0.2881, 0.462, 0.6942], ["Sc", 0.7036, 0.092, 0.8193], ["O", 0.6794, 0.8416, 0.6335], ["O", 0.9947, 0.3313, 0.6843], ["O", 0.4953, 0.8944, 0.7026], ["O", 0.4973, 0.3608, 0.6848], ["Si", 0.3408, 0.1335, 0.9291], ["Si", 0.6501, 0.1636, 0.9467], ["O", 0.5087, 0.1725, 0.9223], ["Sc", 0.8386, 0.3545, 0.773], ["Si", 0.7513, 0.4635, 0.7233], ["Sc", 0.7034, 0.0991, 0.7159], ["Sc", 0.6529, 0.5349, 0.6633], ["O", 0.3402, 0.1772, 0.6355], ["O", 0.1428, 0.4272, 0.7618], ["O", 0.8595, 0.797, 0.8526], ["O", 0.2356, 0.8067, 0.7312], ["Sc", 0.8281, 0.8331, 0.9393], ["Si", 0.2727, 0.5827, 0.7744], ["O", 0.8451, 0.1818, 0.6346], ["O", 0.733, 0.1804, 0.9147], ["O", 0.7878, 0.0099, 0.6894], ["O", 0.2075, 0.7106, 0.6835], ["Sc", 0.0212, 0.6827, 0.94], ["O", 0.8126, 0.5015, 0.6892], ["O", 0.5406, 0.8538, 0.8154], ["O", 0.4987, 0.0088, 0.6358], ["O", 0.1586, 0.8296, 0.9652], ["O", 0.6623, 0.302, 0.7372], ["O", 0.3301, 0.0095, 0.692], ["O", 0.5278, 0.0137, 0.9638], ["O", 0.3276, 0.2749, 0.9196], ["Sc", 0.4798, 0.2386, 0.7674], ["O", 0.6944, 0.6811, 0.7915], ["O", 0.6391, 0.2083, 0.8537], ["O", 0.982, 0.0025, 0.9642], ["O", 0.3398, 0.6605, 0.6353], ["O", 0.8519, 0.6907, 0.6348], ["Sc", 0.4939, 0.5204, 0.7871], ["O", 0.497, 0.4794, 0.9619], ["Sc", 0.9531, 0.685, 0.8368], ["Sc", 0.4922, 0.759, 0.9335], ["Sc", 0.0312, 0.9167, 0.8857], ["O", 0.0125, 0.5121, 0.963], ["O", 0.6955, 0.5719, 0.7337], ["Sc", 0.4852, 0.1494, 0.6629], ["O", 0.3189, 0.7093, 0.8537], ["O", 0.2292, 0.9976, 0.9089], ["O", 0.4918, 0.3509, 0.8055], ["O", 0.165, 0.3341, 0.6357], ["O", 0.3452, 0.5674, 0.8069], ["O", 0.6353, 0.2097, 0.7917], ["O", 0.911, 0.5352, 0.7408], ["Sc", 0.1044, 0.3145, 0.7216], ["Sc", 0.4778, 0.5323, 0.7203], ["O", 0.6697, 0.1953, 0.684], ["Sc", 0.0324, 0.7002, 0.7106], ["Sc", 0.1753, 0.5002, 0.9341], ["O", 0.415, 0.622, 0.7537], ["O", 0.8992, 0.2701, 0.8043]]}, "definitions": "The barrier for holes is the channel's valence edge less the insulator's, and that for electrons is the insulator's conduction edge less the channel's. By our own rule, the glass's valence edge passes over one filled level for every 20 anions, which in oxides usually puts it 0.2 to 0.7 eV under the highest, and with nitrogen can put it further. Its conduction edge passes over up to as many empty levels that are spread over fewer than ten atoms.", "run_times": ["r²SCAN and HSE06 on the channel's crystal (8 atoms): 8 s on 16 vCPUs (Intel Xeon).", "melt, quench and vibrations of the glass with PET-MAD, 6 runs (104 atoms): 2,207 to 3,698 s each on 4 vCPUs (AMD EPYC).", "r²SCAN relaxation of the glass in the DFT code, 6 runs (104 atoms): 106 to 353 s each on 16 vCPUs (AMD EPYC, Intel Xeon).", "levels of the glass in the DFT code, once with HSE06 and twice with dielectric-dependent PBE0, 6 runs (104 atoms): 241 to 476 s each on 16 vCPUs (AMD EPYC, Intel Xeon).", "melt and quench of the insulator on the channel with PET-MAD, 10 runs (284 atoms): 1,145 to 1,825 s each on 16 vCPUs (AMD EPYC, Intel Xeon).", "r²SCAN relaxation of the stack in the DFT code, 10 runs (380 atoms): 233 to 642 s each on 16 vCPUs (Intel Xeon)."]}